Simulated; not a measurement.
{"series": "A free film of monoclinic (P2₁/c) ZrO2 with (-101) faces, 8 layers of cations thick, at its crystal's own lattice, bare", "what_changes": "the cell, in which a larger one allows more reconstructions", "about": "These values are gathered from the members' own records, and the series may have further members that aren't given here. A pair of members is compared in the methods that have both. The methods disagree on it if two put it in opposite orders, each by more than any stated margin, and it's otherwise too close to tell if one is within that margin. Signs are counted likewise. A percentage is null where the mean size is within the margin. Agreement between methods doesn't show that they're right.", "quantities": [{"quantity": "the mean surface energy of its two faces, in J/m²", "methods_and_checks": ["Single points, in VASP unless another code is named, on r²SCAN+rVV10 structures that the learned potential PET-MAD searched, at 0 K with static nuclei. One-shot HSE06 is HSE06's energy and levels on r²SCAN+rVV10's orbitals, without self-consistency. r²SCAN+rVV10's bare surface energies, as means over Wulff shapes, against 17 measured on oxides, nearly all by calorimetry on powders: 28% off on average (our mark is 25%), and 7 are too large in size; the changes between them are 79% off (mark 50%), and 37 of 49 go the right way. This missed our marks. The measurements disagree too: monoclinic ZrO2 has 3.45 J/m² by its heat of solution (Radha et al., 2009), and 1.93 by that of adsorbing water (Drazin and Castro, 2015). r²SCAN+rVV10's shifts of the outer atoms, against 18 from diffraction on TiO2, Al2O3, MgO and ZnO: 64% off on average (our mark is 40%), and 12 are too large in size; 16 of 18 have the right sign. This missed our marks. A search with twice the effort, from another seed, found a lower form, by over 0.02 J/m², in 0 of 40 bare films that keep their phase. The largest gain was 0.00 J/m², or 0% of their mean surface energy. The records give the forms so found, but a film with no such start may have missed as much."], "members": [{"member": "1×1", "r²SCAN+rVV10": 1.654, "r²SCAN": 1.465, "PBEsol": 1.342, "LDA": 1.517, "one-shot HSE06": 1.367, "HSE06": 1.367}, {"member": "1×2", "r²SCAN+rVV10": 1.654, "r²SCAN": 1.465, "PBEsol": 1.342, "LDA": 1.518, "one-shot HSE06": 1.363}, {"member": "2×1", "note": "It was cut through a plane of cations, which left at least one face grooved or stepped, with its outer plane only partly filled. Its layers here are equal groups of cations in order of their heights as cut, and one may span two planes.", "r²SCAN+rVV10": 1.626, "r²SCAN": 1.402, "PBEsol": 1.298, "LDA": 1.508, "one-shot HSE06": 1.29}], "agreement": {"margin": 0.02, "all methods": {"on_each_member's_sign": {"agree": 3, "disagree": 0}, "on_each_pair's_order": {"agree": 0, "disagree": 0, "too_close_to_tell": 3}}, "r²SCAN against r²SCAN+rVV10": {"on_each_member's_sign": {"agree": 3, "disagree": 0}, "on_each_pair's_order": {"agree": 2, "disagree": 0, "too_close_to_tell": 1}, "mean_difference": -0.201, "mean_absolute_difference_as_percent_of_the_mean_size": 12.2, "mean_absolute_difference_in_changes_between_members_as_percent_of_their_mean_size": null}, "PBEsol against r²SCAN+rVV10": {"on_each_member's_sign": {"agree": 3, "disagree": 0}, "on_each_pair's_order": {"agree": 2, "disagree": 0, "too_close_to_tell": 1}, "mean_difference": -0.317, "mean_absolute_difference_as_percent_of_the_mean_size": 19.3, "mean_absolute_difference_in_changes_between_members_as_percent_of_their_mean_size": null}, "LDA against r²SCAN+rVV10": {"on_each_member's_sign": {"agree": 3, "disagree": 0}, "on_each_pair's_order": {"agree": 0, "disagree": 0, "too_close_to_tell": 3}, "mean_difference": -0.13, "mean_absolute_difference_as_percent_of_the_mean_size": 7.9, "mean_absolute_difference_in_changes_between_members_as_percent_of_their_mean_size": null}, "one-shot HSE06 against r²SCAN+rVV10": {"on_each_member's_sign": {"agree": 3, "disagree": 0}, "on_each_pair's_order": {"agree": 2, "disagree": 0, "too_close_to_tell": 1}, "mean_difference": -0.305, "mean_absolute_difference_as_percent_of_the_mean_size": 18.5, "mean_absolute_difference_in_changes_between_members_as_percent_of_their_mean_size": null}}}, {"quantity": "the film's energy over the compound's usual crystal, in meV per cation", "methods_and_checks": ["Single points, in VASP unless another code is named, on r²SCAN+rVV10 structures that the learned potential PET-MAD searched, at 0 K with static nuclei. One-shot HSE06 is HSE06's energy and levels on r²SCAN+rVV10's orbitals, without self-consistency. r²SCAN+rVV10's bare surface energies, as means over Wulff shapes, against 17 measured on oxides, nearly all by calorimetry on powders: 28% off on average (our mark is 25%), and 7 are too large in size; the changes between them are 79% off (mark 50%), and 37 of 49 go the right way. This missed our marks. The measurements disagree too: monoclinic ZrO2 has 3.45 J/m² by its heat of solution (Radha et al., 2009), and 1.93 by that of adsorbing water (Drazin and Castro, 2015). r²SCAN+rVV10's shifts of the outer atoms, against 18 from diffraction on TiO2, Al2O3, MgO and ZnO: 64% off on average (our mark is 40%), and 12 are too large in size; 16 of 18 have the right sign. This missed our marks. A search with twice the effort, from another seed, found a lower form, by over 0.02 J/m², in 0 of 40 bare films that keep their phase. The largest gain was 0.00 J/m², or 0% of their mean surface energy. The records give the forms so found, but a film with no such start may have missed as much."], "members": [{"member": "1×1", "r²SCAN+rVV10": 456.6, "r²SCAN": 404.5, "PBEsol": 370.3, "LDA": 418.7, "one-shot HSE06": 377.4, "HSE06": 377.2}, {"member": "1×2", "r²SCAN+rVV10": 456.6, "r²SCAN": 404.3, "PBEsol": 370.3, "LDA": 419.0, "one-shot HSE06": 376.2}, {"member": "2×1", "note": "It was cut through a plane of cations, which left at least one face grooved or stepped, with its outer plane only partly filled. Its layers here are equal groups of cations in order of their heights as cut, and one may span two planes.", "r²SCAN+rVV10": 448.7, "r²SCAN": 387.0, "PBEsol": 358.3, "LDA": 416.4, "one-shot HSE06": 356.0}], "agreement": {"margin": 3.0, "all methods": {"on_each_member's_sign": {"agree": 3, "disagree": 0}, "on_each_pair's_order": {"agree": 0, "disagree": 0, "too_close_to_tell": 3}}, "r²SCAN against r²SCAN+rVV10": {"on_each_member's_sign": {"agree": 3, "disagree": 0}, "on_each_pair's_order": {"agree": 2, "disagree": 0, "too_close_to_tell": 1}, "mean_difference": -55.4, "mean_absolute_difference_as_percent_of_the_mean_size": 12.2, "mean_absolute_difference_in_changes_between_members_as_percent_of_their_mean_size": 121.5}, "PBEsol against r²SCAN+rVV10": {"on_each_member's_sign": {"agree": 3, "disagree": 0}, "on_each_pair's_order": {"agree": 2, "disagree": 0, "too_close_to_tell": 1}, "mean_difference": -87.7, "mean_absolute_difference_as_percent_of_the_mean_size": 19.3, "mean_absolute_difference_in_changes_between_members_as_percent_of_their_mean_size": 51.9}, "LDA against r²SCAN+rVV10": {"on_each_member's_sign": {"agree": 3, "disagree": 0}, "on_each_pair's_order": {"agree": 0, "disagree": 0, "too_close_to_tell": 3}, "mean_difference": -35.9, "mean_absolute_difference_as_percent_of_the_mean_size": 7.9, "mean_absolute_difference_in_changes_between_members_as_percent_of_their_mean_size": 70.9}, "one-shot HSE06 against r²SCAN+rVV10": {"on_each_member's_sign": {"agree": 3, "disagree": 0}, "on_each_pair's_order": {"agree": 2, "disagree": 0, "too_close_to_tell": 1}, "mean_difference": -84.1, "mean_absolute_difference_as_percent_of_the_mean_size": 18.5, "mean_absolute_difference_in_changes_between_members_as_percent_of_their_mean_size": 170.9}}}, {"quantity": "the film's gap, in eV", "methods_and_checks": ["Single points, in VASP unless another code is named, on r²SCAN+rVV10 structures that the learned potential PET-MAD searched, at 0 K with static nuclei. One-shot HSE06 is HSE06's energy and levels on r²SCAN+rVV10's orbitals, without self-consistency. The crystals' ionisation energies in HSE06, one-shot or self-consistent, against 9 from photoemission on oxides and GaN: 7% off on average (our mark is 10%), and 3 are too large in size; the changes between them are 71% off (mark 50%), and 24 of 27 go the right way. This missed our marks. A search with twice the effort, from another seed, found a lower form, by over 0.02 J/m², in 0 of 40 bare films that keep their phase. The largest gain was 0.00 J/m², or 0% of their mean surface energy. The records give the forms so found, but a film with no such start may have missed as much. One-shot gaps are wider than self-consistent ones by 10% in TiO2, 32% in CeO2, and within 5% of them in our other compounds that had both."], "members": [{"member": "1×1", "r²SCAN+rVV10": 4.35, "one-shot HSE06": 5.55, "HSE06": 5.44}, {"member": "1×2", "r²SCAN+rVV10": 4.35, "one-shot HSE06": 5.55}, {"member": "2×1", "note": "It was cut through a plane of cations, which left at least one face grooved or stepped, with its outer plane only partly filled. Its layers here are equal groups of cations in order of their heights as cut, and one may span two planes.", "r²SCAN+rVV10": 4.23, "one-shot HSE06": 5.41}], "agreement": {"margin": 0.05, "all methods": {"on_each_member's_sign": {"agree": 3, "disagree": 0}, "on_each_pair's_order": {"agree": 2, "disagree": 0, "too_close_to_tell": 1}}, "one-shot HSE06 against r²SCAN+rVV10": {"on_each_member's_sign": {"agree": 3, "disagree": 0}, "on_each_pair's_order": {"agree": 2, "disagree": 0, "too_close_to_tell": 1}, "mean_difference": 1.19, "mean_absolute_difference_as_percent_of_the_mean_size": 27.7, "mean_absolute_difference_in_changes_between_members_as_percent_of_their_mean_size": 16.7}}}, {"quantity": "the crystal's ionisation energy through the film's faces, as their mean, in eV", "methods_and_checks": ["Single points, in VASP unless another code is named, on r²SCAN+rVV10 structures that the learned potential PET-MAD searched, at 0 K with static nuclei. One-shot HSE06 is HSE06's energy and levels on r²SCAN+rVV10's orbitals, without self-consistency. The crystals' ionisation energies in HSE06, one-shot or self-consistent, against 9 from photoemission on oxides and GaN: 7% off on average (our mark is 10%), and 3 are too large in size; the changes between them are 71% off (mark 50%), and 24 of 27 go the right way. This missed our marks. A search with twice the effort, from another seed, found a lower form, by over 0.02 J/m², in 0 of 40 bare films that keep their phase. The largest gain was 0.00 J/m², or 0% of their mean surface energy. The records give the forms so found, but a film with no such start may have missed as much. One-shot gaps are wider than self-consistent ones by 10% in TiO2, 32% in CeO2, and within 5% of them in our other compounds that had both."], "members": [{"member": "1×1", "r²SCAN+rVV10": 6.67, "one-shot HSE06": 7.41, "HSE06": 7.34}, {"member": "1×2", "r²SCAN+rVV10": 6.67, "one-shot HSE06": 7.41}, {"member": "2×1", "note": "It was cut through a plane of cations, which left at least one face grooved or stepped, with its outer plane only partly filled. Its layers here are equal groups of cations in order of their heights as cut, and one may span two planes.", "r²SCAN+rVV10": 6.69, "one-shot HSE06": 7.43}], "agreement": {"margin": 0.05, "all methods": {"on_each_member's_sign": {"agree": 3, "disagree": 0}, "on_each_pair's_order": {"agree": 0, "disagree": 0, "too_close_to_tell": 3}}, "one-shot HSE06 against r²SCAN+rVV10": {"on_each_member's_sign": {"agree": 3, "disagree": 0}, "on_each_pair's_order": {"agree": 0, "disagree": 0, "too_close_to_tell": 3}, "mean_difference": 0.74, "mean_absolute_difference_as_percent_of_the_mean_size": 11.1, "mean_absolute_difference_in_changes_between_members_as_percent_of_their_mean_size": null}}}, {"quantity": "the mean surface stress, in N/m", "methods_and_checks": ["Single points, in VASP unless another code is named, on r²SCAN+rVV10 structures that the learned potential PET-MAD searched, at 0 K with static nuclei. One-shot HSE06 is HSE06's energy and levels on r²SCAN+rVV10's orbitals, without self-consistency. It hasn't been checked against measurements. A search with twice the effort, from another seed, found a lower form, by over 0.02 J/m², in 0 of 40 bare films that keep their phase. The largest gain was 0.00 J/m², or 0% of their mean surface energy. The records give the forms so found, but a film with no such start may have missed as much."], "members": [{"member": "1×1", "r²SCAN+rVV10": -0.98}, {"member": "1×2", "r²SCAN+rVV10": -0.93}, {"member": "2×1", "note": "It was cut through a plane of cations, which left at least one face grooved or stepped, with its outer plane only partly filled. Its layers here are equal groups of cations in order of their heights as cut, and one may span two planes.", "r²SCAN+rVV10": 0.49}]}]}